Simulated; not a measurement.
{"formula": "Y2Fe5Al5", "space_group": "Pmmm", "property": "Bader charges", "method": {"name": "r²SCAN, with Bader's analysis of the density", "program": "our DFT code", "known_error": "In our tests on over 100 crystals, our DFT code's and VASP's mean charges of an element differed by 0.01 e in the median, and by about 0.3 e at most, in perchlorates, where our DFT code's match a calculation with all the electrons."}, "notes": ["Sites are numbered by element in the order of the structure's list, and are given only where an element's atoms differ by 0.05 e or more.", "A Bader charge is not an oxidation state: in a salt it's usually smaller, and in an alloy it also counts how the atoms share the space.", "Our own script averages the atoms' charges, and gives any maximum of the density on a bond between two like atoms of a non-metal or metalloid to those atoms.", "Electrons between the atoms, as in an electride, count as an atom's unless the density has a maximum there.", "The remaining notes are on the crystal's structure and ground state.", "r²SCAN puts the magnetic metals Cr, Fe and Co too low in energy beside many of their compounds, so one that has been made can seem unstable, most of all where that element is among its competing phases.", "r²SCAN can give a metal moments that are too large, or that the real one lacks, and can choose the wrong order."], "values": {"mean_charges_e": {"Y": 1.58, "Fe": -1.05, "Al": 0.41}, "charges_of_unlike_sites_e": {"Fe1": -0.77, "Fe2": -1.12, "Al1": 0.18, "Al2": 0.77, "Al3": 0.18}, "mean_basin_volumes_Å3": {"Y": 15.8, "Fe": 19.1, "Al": 13.5}}, "structure": {"cell": {"a": 4.137, "b": 5.176, "c": 9.102}, "sites": [["Y", "1a", 0, 0, 0], ["Y", "1g", 0, 0.5, 0.5], ["Fe", "1d", 0.5, 0, 0.5], ["Fe", "4v", 0.5, 0.247, 0.2569], ["Al", "1f", 0.5, 0.5, 0], ["Al", "2q", 0, 0, 0.3315], ["Al", "2r", 0, 0.5, 0.1825]], "relaxed_in": "r²SCAN", "starting_structure": "a calculated one from the Alexandria database"}, "ground_state": {"method": "r²SCAN", "program": "our DFT code", "energy_above_hull_meV_per_atom": 86, "magnetic_order": "antiferromagnetic"}, "run_times": {"this_property": ["Our DFT code, r²SCAN single point with Bader charges (24 atoms, 224 k-points, spin-polarised): 85 s on 16 vCPUs (AMD EPYC)."]}}